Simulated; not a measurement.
{"molecule": "CrOCl3", "what": "How trichlorooxochromium ionises, takes up an electron and breaks into ions, in the gas", "formula": "Cl3CrO", "about": "Each species is calculated as one molecule in vacuum, in its lowest form found. Molecules are chosen to fill series, and some have never been made.", "series": ["The ions of MOCl3, in the gas", "The ions of Cr(O)X3, in the gas", "The ions of CrOClₙ, in the gas", "Ions by the loss of O from MOCl3, in the gas", "Ions by the loss of O from Cr(O)X3, in the gas", "Ions by the loss of O from CrOClₙ, in the gas", "Ions by the loss of Cl from MOCl3, in the gas", "Ions by the loss of X from Cr(O)X3, in the gas", "Ions by the loss of Cl from CrOClₙ, in the gas"], "method": {"program": "PySCF 2.15.1, with density fitting. Our own code converges most of its orbitals, by direct minimisation, moves the atoms, and does some of its sums in a faster order.", "structures": "Relaxed in ωB97X-D3(BJ) and def2-TZVP (def2-SVP on C and H past 12 atoms), with core potentials beyond Kr, and with diffuse s and p functions for an anion. Differences of its forces gave the harmonic vibrations. Hirshfeld's charges and spins rest on spherical, spin-restricted Hartree–Fock atoms in their ground configurations, with fractional fillings.", "search": "A neutral's shapes, conformers and spins were searched with the learned potential OrbMol-v2, and then with DFT. Each ion was relaxed in its likely spins, first in def2-SVP, from the neutral's structure, from forms that the potential proposed and, with up to 8 atoms, from stretched and bent ones. It's the lowest form that any start reached, even if its bonds changed. Other isomers weren't searched for, and may lie lower.", "energies": "Differences of single points on those structures, with all electrons and scalar relativity (X2C), in x2c-TZVPPall with diffuse s, p and d functions (on H, x2c-TZVPall with a diffuse s). Each electronic state is the lowest found in ωB97X-D3(BJ), and the other methods start from it. Open shells are unrestricted, and so is a singlet where that was found to lower it. The main method is ωB97M-V, whose VV10 term is added after convergence, and B2GP-PLYP is a double hybrid. Each species has the spin that is lowest in ωB97M-V, unless all three other functionals put another lower. PBE0, and r²SCAN more so, tend to spread a hole or an extra electron too widely, which makes such ions too stable. An anion counts only if it holds its electron, in ωB97M-V and at its own structure, since the energy of one that doesn't depends on the basis.", "CCSD(T)": "On BHandHLYP's determinant of the same state, in x2c-QZVPPall with diffuse s to f functions (on H, x2c-TZVPPall with diffuse s and p). The empty orbitals are cut to the natural ones with fillings over about 10⁻⁴, and MP2 adds the rest. The valence is correlated, with the outer core of groups 1 to 12 and the filled d shell of groups 13 and 14. It isn't extrapolated to a complete basis.", "shared_terms": "Every method's value includes the same spin–orbit shift, from two-component X2C with Boettger's screening, in a split-valence basis, with 30% exact and 70% non-collinear Slater exchange, whose spin part is scaled where a transition metal's spin would otherwise change. In tests that scaling itself lowered a state by up to 0.14 eV (2% of an ionisation energy), and which states had it isn't recorded. The shift can also miss much of a degenerate level's lowering, which matters most in small radicals of heavy metals. Adiabatic values and thresholds are for 0 K, with the same unscaled zero-point energies. Vertical ones have none. An affinity is positive where the anion lies below the neutral.", "neutrals_whose_search_was_refined_in_PBE0-D3(BJ)_in_dft": ["CrCl3", "CrOCl2"]}, "checks_against_measurements": ["On 24 measured vertical ionisation energies of transition metals' compounds (d⁰ and d¹⁰ halides and oxides, metallocenes and two carbonyls), ωB97M-V is off by a mean of 0.22 eV (2.3%), which passes the limit of 5% that was set beforehand, as do its trends. It had no case like this one, so this counts as unchecked.", "On 23 measured adiabatic ionisation energies of transition metals' compounds (small oxides, carbonyls, Cp compounds and three monofluorides), ωB97M-V is off by a mean of 0.22 eV (2.9%), which passes the limit of 5% that was set beforehand, as do its trends. It had no case like this one, so this counts as unchecked.", "On 36 measured adiabatic electron affinities of transition metals' compounds (mostly oxides and carbonyls, with only two halides), ωB97M-V is off by a mean of 0.20 eV (9.8%), which passes the limit of 12% that was set beforehand, as do its trends. It had no case like this one, so this counts as unchecked.", "On 14 measured vertical detachment energies (two thirds of them of metal halides' closed-shell anions), ωB97M-V is off by a mean of 0.13 eV (2.7%), but that is too few to judge. It gave no value for 1 more. Its mean signed error is -2.0%, and its largest is 0.22 eV. Its differences between related molecules are 17% off, and 5 of the 5 that are clearly not zero have the right sign. The other methods' mean errors are PBE0-D3(BJ) 11.1% on 14, r²SCAN-D4 15.0% on 14, B2GP-PLYP-D3(BJ) 5.4% on 14, CCSD(T) 1.2% on 14.", "On 16 measured thresholds of dissociative ionisation (of halomethanes, three hydrides and three carbonyls), ωB97M-V is off by a mean of 0.25 eV (2.1%), which passes the limit of 3% that was set beforehand, as do its trends. It had no case like this one, so this counts as unchecked.", "Vertical affinities and the other thresholds have no check of their own."], "check_of_the_search": "120 of these molecules, of up to 25 atoms, were drawn at random and calculated again from other starts, with twice the search. Of 63 main-group ones, 59 kept their ionisation energies and adiabatic affinity within 0.05 eV (about 0.5% of an ionisation energy), and in 1 a value changed by over 0.2 eV or only one search found the ion. Of 57 with a transition metal, 54 kept their ionisation energies and adiabatic affinity within 0.05 eV (about 0.5% of an ionisation energy), and in none a value changed by over 0.2 eV or only one search found the ion.", "check_in_a_second_code": "Psi4 1.11 repeated ωB97M-V's single points for 56 small molecules drawn at random, from its own first guess and with no search for the electronic state. Of 99 adiabatic ionisation energies and affinities, 88 agree within 0.02 eV (about 0.2% of an ionisation energy, or 1% of an affinity), and 9 differ by over 0.1 eV. In 8 of those Psi4's total energies are the higher, as they would be if it stopped in a higher state. The median difference is 0.3 meV. ", "doubts": ["Some of these results are doubtful; see the notes after them."], "ionisation": {"vertical_ionisation_energy": {"eV": {"ωB97M-V": 10.63, "PBE0-D3(BJ)": 10.36, "r²SCAN-D4": 9.76, "B2GP-PLYP-D3(BJ)": 7.36, "CCSD(T)": 9.83}, "agreement": "They agree on its sign, and span 3.27 eV (31% of ωB97M-V's).", "of_which_eV": {"spin–orbit": 0.0}}, "adiabatic_ionisation_energy": {"eV": {"ωB97M-V": 10.34, "PBE0-D3(BJ)": 10.11, "r²SCAN-D4": 9.61, "B2GP-PLYP-D3(BJ)": 7.42, "CCSD(T)": 9.7}, "agreement": "They agree on its sign, and span 2.92 eV (28% of ωB97M-V's).", "of_which_eV": {"zero-point": 0.04, "spin–orbit": 0.0}}, "the_ion's_relaxation_from_the_neutral's_structure_in_ωB97M-V_eV": -0.33, "the_orbital_that_is_emptied_in_ωB97M-V": {"percent_on": {"Cr 3d": 55, "Cl 3p": 38}, "rms_radius_Å": 1.5, "without_that_electron_it_is_a": "singlet"}}, "attachment": {"vertical_electron_affinity": {"eV": {"ωB97M-V": 4.12, "PBE0-D3(BJ)": 3.9, "r²SCAN-D4": 3.41, "B2GP-PLYP-D3(BJ)": 4.4, "CCSD(T)": 3.71}, "agreement": "They agree on its sign, and span 0.99 eV (24% of ωB97M-V's).", "of_which_eV": {"spin–orbit": 0.0}}, "adiabatic_electron_affinity": {"eV": {"ωB97M-V": 4.62, "PBE0-D3(BJ)": 4.36, "r²SCAN-D4": 3.89, "B2GP-PLYP-D3(BJ)": 4.89, "CCSD(T)": 4.2}, "agreement": "They agree on its sign, and span 1.00 eV (22% of ωB97M-V's).", "of_which_eV": {"zero-point": 0.02, "spin–orbit": 0.0}}, "anion's_vertical_detachment_energy": {"eV": {"ωB97M-V": 5.06, "PBE0-D3(BJ)": 4.77, "r²SCAN-D4": 4.19, "B2GP-PLYP-D3(BJ)": 5.76, "CCSD(T)": 4.66}, "agreement": "They agree on its sign, and span 1.57 eV (31% of ωB97M-V's).", "of_which_eV": {"spin–orbit": 0.0}}, "the_ion's_relaxation_from_the_neutral's_structure_in_ωB97M-V_eV": -0.48, "the_extra_electron's_orbital_in_the_relaxed_anion_in_ωB97M-V": {"percent_on": {"Cr 3d": 59, "Cl 3p": 29, "O 2p": 8, "beyond the free atoms' filled and partly filled shells": 4}, "rms_radius_Å": 1.5, "without_that_electron_it_is_a": "doublet"}}, "breaking": {"a_threshold_is": "The least energy that an electron has to bring, for two parts at rest in their lowest forms. An ion can appear later than that, since no barrier or rate of breaking is calculated, and attachment happens only at the molecule's resonances, which aren't calculated either. A negative threshold means that the step gives out energy. To break a bond into neutrals or an ion pair, an electron usually has to excite the molecule first, which can take several eV more than the energy given. Only the breaks that are listed were calculated, and another, such as one within a ligand or the loss of H2 or HX, may need less.", "breaks": [{"parts": [{"species": "CrCl3", "name": "chromium trichloride", "spins": {"CrCl3": "quartet", "CrCl3⁺": "triplet", "CrCl3⁻": "quintet"}, "in_ωB97M-V_eV": {"adiabatic ionisation energy": 10.45, "adiabatic electron affinity": 3.85}}, {"species": "O", "name": "oxygen atom", "spins": {"O": "triplet", "O⁺": "quartet", "O⁻": "doublet"}, "in_ωB97M-V_eV": {"adiabatic ionisation energy": 13.79, "adiabatic electron affinity": 1.47}}], "thresholds": [{"bond dissociation energy at 0 K": "CrOCl3 → CrCl3 + O", "eV": {"ωB97M-V": 3.54, "PBE0-D3(BJ)": 3.65, "r²SCAN-D4": 4.7, "B2GP-PLYP-D3(BJ)": 3.81, "CCSD(T)": 4.43}, "agreement": "They agree on its sign, and span 1.16 eV (33% of ωB97M-V's).", "of_which_eV": {"zero-point": -0.11, "spin–orbit": 0.0}}, {"dissociative ionisation": "e⁻ + CrOCl3 → CrCl3⁺ + O + 2 e⁻", "eV": {"ωB97M-V": 13.99, "PBE0-D3(BJ)": 13.89, "r²SCAN-D4": 14.44, "B2GP-PLYP-D3(BJ)": 13.67, "CCSD(T)": 14.48}, "agreement": "They agree on its sign, and span 0.81 eV (6% of ωB97M-V's).", "of_which_eV": {"zero-point": -0.1, "spin–orbit": 0.0}, "dissociation_energy_of_CrOCl3⁺_into_these_in_ωB97M-V_eV": 3.65}, {"dissociative ionisation": "e⁻ + CrOCl3 → CrCl3 + O⁺ + 2 e⁻", "eV": {"ωB97M-V": 17.32, "PBE0-D3(BJ)": 17.48, "r²SCAN-D4": 18.38, "B2GP-PLYP-D3(BJ)": 17.46, "CCSD(T)": 17.93}, "agreement": "They agree on its sign, and span 1.06 eV (6% of ωB97M-V's).", "of_which_eV": {"zero-point": -0.11, "spin–orbit": 0.0}, "dissociation_energy_of_CrOCl3⁺_into_these_in_ωB97M-V_eV": 6.99}, {"dissociative attachment": "e⁻ + CrOCl3 → CrCl3⁻ + O", "eV": {"ωB97M-V": -0.31, "PBE0-D3(BJ)": 0.06, "r²SCAN-D4": 1.41, "B2GP-PLYP-D3(BJ)": 0.07, "CCSD(T)": 0.73}, "agreement": "They disagree on its sign, and span 1.72 eV (555% of ωB97M-V's).", "of_which_eV": {"zero-point": -0.13, "spin–orbit": 0.0}, "dissociation_energy_of_CrOCl3⁻_into_these_in_ωB97M-V_eV": 4.31}, {"dissociative attachment": "e⁻ + CrOCl3 → CrCl3 + O⁻", "eV": {"ωB97M-V": 2.07, "PBE0-D3(BJ)": 2.29, "r²SCAN-D4": 3.21, "B2GP-PLYP-D3(BJ)": 2.44, "CCSD(T)": 3.04}, "agreement": "They agree on its sign, and span 1.14 eV (55% of ωB97M-V's).", "of_which_eV": {"zero-point": -0.11, "spin–orbit": 0.0}, "dissociation_energy_of_CrOCl3⁻_into_these_in_ωB97M-V_eV": 6.69}, {"ion pair": "e⁻ + CrOCl3 → CrCl3⁺ + O⁻ + e⁻", "eV": {"ωB97M-V": 12.52, "PBE0-D3(BJ)": 12.53, "r²SCAN-D4": 12.96, "B2GP-PLYP-D3(BJ)": 12.3, "CCSD(T)": 13.09}, "agreement": "They agree on its sign, and span 0.79 eV (6% of ωB97M-V's).", "of_which_eV": {"zero-point": -0.1, "spin–orbit": 0.0}}]}, {"parts": [{"species": "CrOCl2", "name": "dichlorooxochromium", "spins": {"CrOCl2": "triplet", "CrOCl2⁺": "doublet", "CrOCl2⁻": "quartet"}, "in_ωB97M-V_eV": {"adiabatic ionisation energy": 10.71, "adiabatic electron affinity": 3.06}}, {"species": "Cl", "name": "chlorine atom", "spins": {"Cl": "doublet", "Cl⁺": "triplet", "Cl⁻": "singlet"}, "in_ωB97M-V_eV": {"adiabatic ionisation energy": 12.99, "adiabatic electron affinity": 3.59}}], "thresholds": [{"bond dissociation energy at 0 K": "CrOCl3 → CrOCl2 + Cl", "eV": {"ωB97M-V": 1.99, "PBE0-D3(BJ)": 2.15, "r²SCAN-D4": 2.74, "B2GP-PLYP-D3(BJ)": 1.88, "CCSD(T)": 2.35}, "agreement": "They agree on its sign, and span 0.86 eV (43% of ωB97M-V's).", "of_which_eV": {"zero-point": -0.06, "spin–orbit": -0.04}}, {"dissociative ionisation": "e⁻ + CrOCl3 → CrOCl2⁺ + Cl + 2 e⁻", "eV": {"ωB97M-V": 12.7, "PBE0-D3(BJ)": 12.71, "r²SCAN-D4": 12.77, "B2GP-PLYP-D3(BJ)": 12.66, "CCSD(T)": 12.74}, "agreement": "They agree on its sign, and span 0.11 eV (1% of ωB97M-V's).", "of_which_eV": {"zero-point": -0.03, "spin–orbit": -0.04}, "dissociation_energy_of_CrOCl3⁺_into_these_in_ωB97M-V_eV": 2.36}, {"dissociative ionisation": "e⁻ + CrOCl3 → CrOCl2 + Cl⁺ + 2 e⁻", "eV": {"ωB97M-V": 14.97, "PBE0-D3(BJ)": 15.13, "r²SCAN-D4": 15.76, "B2GP-PLYP-D3(BJ)": 14.77, "CCSD(T)": 15.26}, "agreement": "They agree on its sign, and span 0.99 eV (7% of ωB97M-V's).", "of_which_eV": {"zero-point": -0.06, "spin–orbit": -0.01}, "dissociation_energy_of_CrOCl3⁺_into_these_in_ωB97M-V_eV": 4.64}, {"dissociative attachment": "e⁻ + CrOCl3 → CrOCl2⁻ + Cl", "eV": {"ωB97M-V": -1.08, "PBE0-D3(BJ)": -0.75, "r²SCAN-D4": 0.14, "B2GP-PLYP-D3(BJ)": -1.0, "CCSD(T)": -0.41}, "agreement": "They disagree on its sign, and span 1.22 eV (113% of ωB97M-V's).", "of_which_eV": {"zero-point": -0.08, "spin–orbit": -0.04}, "dissociation_energy_of_CrOCl3⁻_into_these_in_ωB97M-V_eV": 3.54}, {"dissociative attachment": "e⁻ + CrOCl3 → CrOCl2 + Cl⁻", "eV": {"ωB97M-V": -1.6, "PBE0-D3(BJ)": -1.37, "r²SCAN-D4": -0.84, "B2GP-PLYP-D3(BJ)": -1.63, "CCSD(T)": -1.17}, "agreement": "They agree on its sign, and span 0.79 eV (49% of ωB97M-V's).", "of_which_eV": {"zero-point": -0.06, "spin–orbit": 0.0}, "dissociation_energy_of_CrOCl3⁻_into_these_in_ωB97M-V_eV": 3.02}, {"ion pair": "e⁻ + CrOCl3 → CrOCl2⁺ + Cl⁻ + e⁻", "eV": {"ωB97M-V": 9.11, "PBE0-D3(BJ)": 9.19, "r²SCAN-D4": 9.2, "B2GP-PLYP-D3(BJ)": 9.15, "CCSD(T)": 9.22}, "agreement": "They agree on its sign, and span 0.11 eV (1% of ωB97M-V's).", "of_which_eV": {"zero-point": -0.03, "spin–orbit": 0.0}}]}], "notes": ["In ωB97M-V the lowest dissociative ionisation here is e⁻ + CrOCl3 → CrOCl2⁺ + Cl + 2 e⁻, at 12.70 eV. It's the lowest in the other methods too.", "In ωB97M-V the lowest dissociative attachment here is e⁻ + CrOCl3 → CrOCl2 + Cl⁻, at -1.60 eV. It's the lowest in the other methods too."]}, "structures": [{"species": "CrOCl3", "spin": "doublet", "⟨S²⟩_in_ωB97M-V": 0.78, "starts_relaxed": {"by the learned potential": 16, "by DFT": 5}, "in_ωB97X-D3(BJ)": {"parts": [{"part": "Cr", "count": 1, "Hirshfeld_charge_e": 0.61, "Hirshfeld_spin": 0.98}, {"part": "O", "count": 1, "distances_Å": {"Cr–O": 1.511}, "Hirshfeld_charge_e": -0.2, "Hirshfeld_spin": -0.12}, {"part": "Cl", "count": 1, "distances_Å": {"Cr–Cl": 2.117}, "Hirshfeld_charge_e": -0.15, "Hirshfeld_spin": 0.07}, {"part": "Cl", "count": 2, "distances_Å": {"Cr–Cl": 2.102}, "Hirshfeld_charge_e": -0.13, "Hirshfeld_spin": 0.03}], "angles_degrees": {"Cl–Cr–Cl": [104, 105, 115], "Cl–Cr–O": [105, 113, 114]}, "zero_point_energy_eV": 0.213, "harmonic_wavenumbers_cm⁻¹": "69 126 171 190 271 436 494 498 1187", "atoms_Å": "Cr 0.000 0.000 0.000; O -0.186 1.285 -0.772; Cl -1.105 0.260 1.787; Cl 1.976 -0.320 0.642; Cl -0.900 -1.661 -0.923"}}, {"species": "CrOCl3⁺", "spin": "singlet", "spins_relaxed": ["singlet", "triplet"], "electronic_energies_of_other_low_spins_over_this_one_eV": {"triplet": {"ωB97M-V": 0.67, "PBE0-D3(BJ)": 1.08, "r²SCAN-D4": 2.21, "B2GP-PLYP-D3(BJ)": 3.66}}, "starts_relaxed": {"by the learned potential": 44, "by DFT": 18}, "in_ωB97X-D3(BJ)": {"parts": [{"part": "Cr", "count": 1, "Hirshfeld_charge_e": 0.72}, {"part": "O", "count": 1, "distances_Å": {"Cr–O": 1.495}, "Hirshfeld_charge_e": -0.08}, {"part": "Cl", "count": 3, "distances_Å": {"Cr–Cl": 2.028}, "Hirshfeld_charge_e": 0.12}], "angles_degrees": {"Cl–Cr–Cl": [110, 111], "Cl–Cr–O": [108]}, "zero_point_energy_eV": 0.249, "harmonic_wavenumbers_cm⁻¹": "159 160 197 299 301 488 589 590 1236", "atoms_Å": "Cr 0.000 0.000 0.000; O -0.166 1.270 -0.771; Cl -1.034 0.164 1.737; Cl 1.977 -0.271 0.364; Cl -0.734 -1.526 -1.116"}}, {"species": "CrOCl3⁻", "spin": "triplet", "⟨S²⟩_in_ωB97M-V": 2.04, "spins_relaxed": ["singlet", "triplet"], "electronic_energies_of_other_low_spins_over_this_one_eV": {"singlet": {"ωB97M-V": 0.51, "PBE0-D3(BJ)": 0.46, "r²SCAN-D4": 0.42, "B2GP-PLYP-D3(BJ)": 0.35, "note": "This is a mixture of spins (⟨S²⟩ is 1.00 in ωB97M-V), so the pure singlet's gap may differ much. It's probably about twice as large."}}, "starts_relaxed": {"by the learned potential": 44, "by DFT": 18}, "in_ωB97X-D3(BJ)": {"parts": [{"part": "Cr", "count": 1, "Hirshfeld_charge_e": 0.47, "Hirshfeld_spin": 1.93}, {"part": "O", "count": 1, "distances_Å": {"Cr–O": 1.542}, "Hirshfeld_charge_e": -0.36, "Hirshfeld_spin": -0.12}, {"part": "Cl", "count": 3, "distances_Å": {"Cr–Cl": 2.225}, "Hirshfeld_charge_e": -0.37, "Hirshfeld_spin": 0.06}], "angles_degrees": {"Cl–Cr–Cl": [106], "Cl–Cr–O": [113]}, "zero_point_energy_eV": 0.193, "harmonic_wavenumbers_cm⁻¹": "102 103 144 233 234 356 417 417 1102", "atoms_Å": "Cr 0.000 0.000 0.000; O 0.002 1.136 -1.042; Cl -1.184 0.501 1.817; Cl 2.043 -0.512 0.719; Cl -0.859 -1.891 -0.798"}}], "notes_on_the_results": {"doubts": ["ωB97M-V is 1.04 eV from CCSD(T) for e⁻ + CrOCl3 → CrCl3⁻ + O (and over 0.35 eV for the anion's vertical detachment energy, the vertical electron affinity, the adiabatic electron affinity, the adiabatic ionisation energy, the vertical ionisation energy and 8 more thresholds), so the main value is unsure.", "CCSD(T) is unsure, since its triples move it by 2.21 eV for e⁻ + CrOCl3 → CrCl3⁻ + O (and over 0.6 eV for the adiabatic electron affinity, the vertical electron affinity, the anion's vertical detachment energy, the adiabatic ionisation energy, the vertical ionisation energy and 9 more thresholds).", "The double hybrid lies 2.41 eV outside the other functionals' range for the vertical ionisation energy (and over 0.6 eV for the anion's vertical detachment energy and the adiabatic ionisation energy). Either side may be wrong, as where one determinant describes a species badly.", "In the reference determinant of B2GP-PLYP-D3(BJ), CrOCl3 is a mixture of spins (⟨S²⟩ is 1.31, against 0.75 for a pure doublet), which makes B2GP-PLYP-D3(BJ) less sure.", "In the reference determinant of B2GP-PLYP-D3(BJ), CrCl3⁺ is a mixture of spins (⟨S²⟩ is 2.20, against 2.00 for a pure triplet), which makes B2GP-PLYP-D3(BJ) less sure.", "In the reference determinant of B2GP-PLYP-D3(BJ), CrOCl2 is a mixture of spins (⟨S²⟩ is 2.37, against 2.00 for a pure triplet), which makes B2GP-PLYP-D3(BJ) less sure.", "In the reference determinant of CCSD(T), CrOCl2⁺ is a mixture of spins (⟨S²⟩ is 1.06, against 0.75 for a pure doublet), which makes CCSD(T) and B2GP-PLYP-D3(BJ) less sure.", "In the reference determinant of CCSD(T), CrOCl3 at the anion's structure is a mixture of spins (⟨S²⟩ is 1.02, against 0.75 for a pure doublet), which makes CCSD(T) and B2GP-PLYP-D3(BJ) less sure.", "In B2GP-PLYP-D3(BJ), CrOCl3 at the anion's structure slid away from the electronic state that it started in."]}, "run_times": ["search over shapes, conformers and spins, with the learned potential OrbMol-v2 (5 atoms): 17 s on 4 vCPUs (AMD EPYC).", "ωB97X-D3(BJ) relaxations of a neutral species, with its vibrations, and its single points in four functionals and with spin–orbit coupling, and its ions at that structure, its Hartree–Fock orbitals and its dipole in small fields, in PySCF, 5 runs (1 to 5 atoms): 20 to 1,108 s each on 4 vCPUs (AMD EPYC, Intel Xeon).", "CCSD(T) in a quadruple-zeta basis, in PySCF, 18 runs (4 to 5 atoms): 247 to 2,387 s each on 16 vCPUs (AMD EPYC, Intel Xeon).", "search over the ions' shapes, conformers and spins, with the learned potential OrbMol-v2, 3 runs (4 to 5 atoms): 20 to 29 s each on 4 vCPUs (AMD EPYC).", "ωB97X-D3(BJ) relaxations of a cation, with its vibrations, and its single points in four functionals and with spin–orbit coupling, in PySCF, 5 runs (1 to 5 atoms): 7 to 1,507 s each on 4 vCPUs (AMD EPYC, Intel Xeon).", "ωB97X-D3(BJ) relaxations of an anion, with its vibrations, and its single points in four functionals and with spin–orbit coupling, in PySCF, 5 runs (1 to 5 atoms): 10 to 1,439 s each on 4 vCPUs (AMD EPYC, Intel Xeon).", "CCSD(T) in a quadruple-zeta basis, in PySCF, 6 runs (1 atoms): 5 to 10 s each on 4 vCPUs (AMD EPYC)."]}